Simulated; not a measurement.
{"formula": "Ca8Cu2Ga", "space_group": "Cm", "property": "Bader charges", "method": {"name": "r²SCAN, with Bader's analysis of the density", "program": "our DFT code", "known_error": "In our tests on over 100 crystals, our DFT code's and VASP's mean charges of an element differed by 0.01 e in the median, and by about 0.3 e at most, in perchlorates, where our DFT code's match a calculation with all the electrons."}, "notes": ["Sites are numbered by element in the order of the structure's list, and are given only where an element's atoms differ by 0.05 e or more.", "A Bader charge is not an oxidation state: in a salt it's usually smaller, and in an alloy it also counts how the atoms share the space.", "Our own script averages the atoms' charges, and gives any maximum of the density on a bond between two like atoms of a non-metal or metalloid to those atoms.", "Electrons between the atoms, as in an electride, count as an atom's unless the density has a maximum there."], "values": {"mean_charges_e": {"Ca": 1.09, "Cu": -2.92, "Ga": -2.89}, "charges_of_unlike_sites_e": {"Ca1": 1.18, "Ca2": 1.17, "Ca3": 1.15, "Ca4": 0.99, "Ca5": 1.04}, "mean_basin_volumes_Å3": {"Ca": 20.8, "Cu": 56.9, "Ga": 65.3}}, "structure": {"cell": {"a": 9.182, "b": 13.509, "c": 5.766, "beta": 105.04}, "sites": [["Ca", "2a", 0, 0, 0], ["Ca", "2a", 0.2652, 0, 0.6254], ["Ca", "4b", 0.1304, 0.2664, 0.8104], ["Ca", "4b", 0.3289, 0.3697, 0.3942], ["Ca", "4b", 0.4356, 0.1301, 0.2164], ["Cu", "4b", 0.1338, 0.1849, 0.3129], ["Ga", "2a", 0.6314, 0, 0.8832]], "relaxed_in": "r²SCAN", "starting_structure": "a calculated one from the Alexandria database"}, "ground_state": {"method": "r²SCAN", "program": "our DFT code", "energy_above_hull_meV_per_atom": 107, "magnetic_order": "none"}, "run_times": {"this_property": ["Our DFT code, r²SCAN single point with Bader charges (11 atoms, 288 k-points): 39 s on 16 vCPUs (Intel Xeon)."]}}